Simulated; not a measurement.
{"step": "CH2N* → CH2* + N*", "face": "γ-TiAl(110)", "about": "Part of a network of reactions for the thermal atomic layer deposition of TiAl on itself. The slab was cut from the crystal at rev-vdW-DF2's lattice (a = 2.808, c = 4.064 Å), and is 8.4 Å thick, with its lowest 57% of atoms held and Al outermost. Its indices are those of the usual four-atom cell, whose a is √2 times that one. In rev-vdW-DF2 it had the lowest surface energy, by only 1 to 3%, of 8 endings of 5 low-index faces that aren't polar, each in its smallest cell, at chemical potentials midway between those of the film's equilibria with its two neighbouring solids. In rev-vdW-DF2's tests of this slab with Cl, CO and an adatom, a finer k-mesh than the energies' moved an energy of adsorption by up to 0.02 eV (1.3%), a wider cell (where the site was the same) by 0.02 eV (1.4%), and more held layers by 0.09 eV (6.0%), where the percentages are of those energies' mean size. The film is taken to be this form of the crystal, though it may grow in another, or be amorphous. The clean slab has no moment in rev-vdW-DF2, but r²SCAN+rVV10 has a magnetic state that is 5 meV an atom lower, which isn't used.", "method": "Plane-wave PAW DFT in our DFT code. rev-vdW-DF2 made the structures and vibrations, from starts that learned potentials proposed, and r²SCAN+rVV10, optB88-vdW and RPBE are single points on those structures. optB88-vdW is close kin to rev-vdW-DF2, so their agreement shows little, and RPBE has no dispersion, so it binds large fragments too weakly. A star marks what is adsorbed. Each fragment is alone in its cell on a clean face, where a film that grows is crowded and rough. Energies are electronic, with no zero-point energy unless they say so. The slab is Al48Ti36, with its lowest 48 atoms held, in a cell of 1.37 nm² by 25 Å, with a dipole correction. Its k-mesh is 2×2 shifted for structures and 3×3 for energies, which are extrapolated from a Gaussian smearing of 0.2 eV. Each energy had a search for lower electronic states. rev-vdW-DF2's also tested for a magnet, and the other methods have spin only where it found one. Wavenumbers are with the slab held still, so by the reduced mass the stretch of a bond to one of its atoms is too low, by up to about half where that atom is much the lighter. Reactants and products are each at their lowest found, and apart, from runs that aren't among those timed here. Atoms count as bonded within 1.22 times the sum of their covalent radii plus 0.1 Å, and hollows of different stacking aren't told apart.", "search": "The learned potential PET-MAD began 18 scans and 40 guesses with the bonds half made, and refined the lowest, which it also tried at 24 other places. Another learned potential climbed from 32 copies of the lowest tops. DFT tried 4 of the lowest paths, and a lower one may exist. Moves between sites and conformers are taken to be faster than the step. One calculator jumped between all these structures, which is the likely cause of any warning on its trajectory's energy.", "known_errors": ["Against 15 barriers of small molecules on Ru, Rh, Ir and NiAl, derived from measurements (three are those of functionals that match molecular beams, one of them RPBE), the mean absolute error was 0.41 eV (46% of the mean size) in rev-vdW-DF2, 0.50 (55%) in r²SCAN+rVV10, 0.35 (39%) in optB88-vdW and 0.16 (18%) in RPBE. On average rev-vdW-DF2 put the 7 from the gas 0.56 eV (77%) too low, the 5 splittings on the surface 0.29 eV (31%) too low and the 3 recombinations 0.28 eV (22%) too high. In rev-vdW-DF2, 29 differences between them of over 0.2 eV (0.87 on average) were 58% off, and 86% had the right sign. So rev-vdW-DF2 missed our pass mark (0.2 eV and 25%, with differences under 50% off and 85% right in sign). RPBE met it. Trends between faces are barely tested. No measured case had a halogen, a precursor or a large ligand, or was on Mo or a silicide.", "A random 162 steps were searched again on PET-MAD alone, about three times as hard and from another seed. In rev-vdW-DF2 its top was over 0.1 eV lower (about 14% of a typical barrier) in 24, and that much higher in 11. Only 10 of the lower ones were converged saddles that lead to the products, and those were at most 0.5 eV lower.", "As a test of the program alone, VASP made r²SCAN+rVV10 single points on the same structures for 1099 steps of smaller fragments without spin. Its barriers differed from our DFT code's by a mean 0.004 eV (0.6% of their mean size), and by at most 0.03."], "outcome": "The top is a saddle that was converged on DFT's forces, with a negative curvature along its mode. DFT relaxations from its two sides gave the structures before and after it. Those could stop at 0.05 eV/Å, so either may be a shelf and no true minimum.", "top_above_the_reactants_eV": {"rev-vdW-DF2": 1.23, "r²SCAN+rVV10": 1.29, "optB88-vdW": 1.22, "RPBE": 1.36, "range": "0.14 eV, 11% of their mean size (0.07 eV without RPBE)"}, "reaction_energy_eV": {"rev-vdW-DF2": -1.06, "r²SCAN+rVV10": -1.22, "optB88-vdW": -1.06, "RPBE": -0.85, "range": "0.37 eV, 35% of their mean size (0.16 eV without RPBE)", "signs": "agree"}, "rates": {"about": "By transition-state theory, at kT/h over the highest in free energy of the top and the two sides, with no tunnelling, diffusion or count of equivalent paths. Where two fragments meet, a constant is per site, and is to be multiplied by both coverages. The adsorbate's atoms vibrate harmonically on a rigid slab, with imaginary modes and those under 50 cm⁻¹ raised to that, which understates the entropy of what is loosely bound.", "°C": [200, 300, 400], "forward": {"rev-vdW-DF2_zero_point_change_to_the_top_eV": -0.09, "rev-vdW-DF2_prefactor_over_the_top_at_300_°C_per_s": "6.5e+12", "log10_rate_constant_per_s": {"rev-vdW-DF2": [0.6, 2.8, 4.3], "r²SCAN+rVV10": [-0.1, 2.2, 3.8], "optB88-vdW": [0.7, 2.9, 4.4], "RPBE": [-0.8, 1.6, 3.3], "range": [1.5, 1.3, 1.1], "range_without_RPBE": [0.8, 0.7, 0.6]}}, "backward": {"rev-vdW-DF2_zero_point_change_to_the_top_eV": 0.0, "rev-vdW-DF2_prefactor_over_the_top_at_300_°C_per_s": "7.0e+12", "log10_rate_constant_per_s": {"rev-vdW-DF2": [-11.5, -7.2, -4.2], "r²SCAN+rVV10": [-13.9, -9.2, -5.9], "optB88-vdW": [-11.4, -7.2, -4.2], "RPBE": [-10.7, -6.6, -3.7], "range": [3.2, 2.6, 2.2], "range_without_RPBE": [2.5, 2.0, 1.7]}}}, "in_rev-vdW-DF2": {"apart": {"CH2N*": "C to 1 Al; N to 2 Al and 2 Ti", "CH2*": "C to 2 Al and 2 Ti; H to 1 Ti", "N*": "N to 2 Al and 2 Ti"}, "along_the_path": {"before": {"eV_against_the_top_on_the_structures_mesh": -0.73, "parting_C1–N4_Å": 1.45, "bonded": "C to 1 Al and 2 Ti; N to 2 Al and 1 Ti"}, "top": {"eV_against_the_top_on_the_structures_mesh": 0.0, "parting_C1–N4_Å": 2.0, "bonded": "C to 1 Al and 2 Ti; H to 1 Ti; N to 2 Al and 1 Ti"}, "after": {"eV_against_the_top_on_the_structures_mesh": -1.39, "parting_C1–N4_Å": 2.85, "bonded": "C to 2 Al and 2 Ti; N to 2 Al and 2 Ti"}}, "at_the_top": {"bonds_to_the_slab_Å": {"C1–Al(s)": [2.06], "C1–Ti(s)": [2.29, 2.32], "H3–Ti(s)": [2.0], "N4–Al(s)": [1.84, 1.93], "N4–Ti(s)": [1.96]}, "own_bonds_Å": {"C1–H2": 1.1, "C1–H3": 1.14}, "bader_charge_e": -2.68, "bader_charges_e": {"C1": -0.91, "H2": 0.08, "H3": -0.04, "N4": -1.81}, "work_function_eV": {"clean": 4.29, "with_it": 4.07}, "d_band_centre_of_the_bonded_atoms_when_clean_eV": 1.13, "largest_move_of_a_slab_atom_Å": 0.55, "wavenumbers_cm-1": "446i 291 299 395 453 587 643 761 877 1437 2446 3020", "structure_Å": "C1 0.00 0.00 0.71; H2 -0.08 0.29 1.77; H3 0.60 -0.97 0.79; N4 1.56 1.23 0.46; Ti(s) 0.25 -1.29 -1.16; Ti(s) 0.35 1.45 -1.06; Al(s) -1.97 0.12 0.09; Al(s) 2.91 0.02 0.17; Al(s) 2.40 2.92 0.05"}}, "run_times": ["a search for a fragment's poses with the learned potential PET-MAD (88 atoms): 196 s on 16 vCPUs (AMD EPYC).", "a search for a step's saddles with the learned potential PET-MAD (88 atoms): 1,296 s on 16 vCPUs (Intel Xeon).", "rev-vdW-DF2 search for a saddle and its ends in our DFT code, with the learned potential PET-MAD choosing the steps, 2 runs (88 atoms): 366 to 628 s each on 16 vCPUs (AMD EPYC).", "rev-vdW-DF2 relaxation of a slab in our DFT code (84 atoms): 24 s on 16 vCPUs (AMD EPYC).", "rev-vdW-DF2 single point on a slab in our DFT code, with a search for lower electronic states, 3 runs (84 to 88 atoms): 22 to 290 s each on 16 vCPUs (AMD EPYC).", "r²SCAN+rVV10 single point on a slab in our DFT code, with a search for lower electronic states, 2 runs (84 to 88 atoms): 85 to 146 s each on 16 vCPUs (AMD EPYC).", "optB88-vdW single point on a slab in our DFT code, with a search for lower electronic states, 2 runs (84 to 88 atoms): 35 to 288 s each on 16 vCPUs (AMD EPYC, Intel Xeon).", "RPBE single point on a slab in our DFT code, with a search for lower electronic states, 2 runs (84 to 88 atoms): 26 to 118 s each on 16 vCPUs (AMD EPYC, Intel Xeon).", "searches for saddles and their ends with a learned potential, and not DFT (88 atoms): 25 s on one shared H100.", "rev-vdW-DF2 force constants of an adsorbate by finite differences in our DFT code (88 atoms): 337 s on 16 vCPUs (AMD EPYC)."]}